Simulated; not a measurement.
{"material": "amorphous La₃₆Si₃₄Al₃₀ oxynitride with 15% N", "nominal_atomic_percent": {"Al": 11.75, "La": 14.1, "N": 9.13, "O": 51.71, "Si": 13.32}, "how_its_cells_were_made": "The learned potential PET-MAD-S 1.6 cooled 6 melts of about 99 atoms (starting temperature 3800 to 4200 K) at 85 to 91 K/ps, with its pressure corrected to DFT's, to 45% of their starting temperature, and then to 300 K in a few ps. VASP, in r²SCAN+rVV10 without spin, then relaxed each glass's atoms and volume at 0 K. Springs kept the hot anions from pairing. So fast a quench leaves more disorder than a real glass has, and the composition may really crystallise or unmix.", "cell": "Number 3 of 6. One cell's values scatter about the glass's.", "atoms_in_the_cell": {"Al": 12, "La": 15, "N": 9, "O": 53, "Si": 13}, "structure": {"method": "A learned potential's quench, last relaxed in r²SCAN+rVV10 by our DFT code.", "cubic_cell_side_angstrom": 11.339, "positions_angstrom": {"Al": [[2.42, 7.77, 9.77], [10.25, 5.43, 8.9], [0.51, 7.73, 0.88], [9.4, 2.74, 2.11], [1.73, 2.63, 6.25], [3.44, 5.07, 9.39], [10.03, 4.06, 5.04], [7.61, 1.72, 0.22], [4.42, 10.41, 3.41], [2.16, 10.18, 1.74], [1.62, 0.73, 10.91], [10.4, 2.72, 10.78]], "La": [[1.89, 4.48, 0.77], [6.67, 1.54, 3.8], [9.85, 10.24, 1.83], [0.35, 1.48, 3.72], [8.42, 7.79, 10.37], [5.68, 4.37, 0.82], [5.19, 4.3, 6.29], [8.89, 6.88, 6.25], [4.44, 7.99, 7.14], [6.72, 7.72, 3.08], [1.58, 11.23, 7.79], [1.08, 9.18, 4.58], [8.79, 2.37, 7.88], [1.58, 5.66, 5.71], [4.91, 1.8, 9.24]], "N": [[10.44, 8.57, 11.34], [3.08, 0.18, 9.92], [11.2, 6.28, 1.81], [11.15, 6.39, 7.64], [0.97, 8.74, 9.03], [0.87, 2.33, 10.67], [10.33, 3.79, 0.94], [10.77, 9.02, 6.66], [10.58, 3.65, 9.09]], "O": [[7.69, 2.69, 1.74], [6.84, 5.69, 10.43], [6.98, 3.84, 8.33], [8.95, 1.84, 10.45], [3.9, 5.2, 11.08], [4.29, 3.88, 8.51], [6.07, 6.3, 7.86], [10.93, 10.69, 3.8], [10.24, 5.74, 4.35], [7.05, 7.21, 5.11], [2.25, 7.02, 3.75], [4.4, 0.89, 2.53], [2.18, 2.71, 2.79], [4.18, 1.22, 7.01], [5.82, 10.02, 2.36], [9.95, 5.94, 10.66], [4.5, 8.56, 4.06], [3.15, 6.62, 8.62], [10.34, 0.3, 7.53], [3.67, 2.77, 0.75], [3.22, 10.11, 6.45], [6.21, 2.51, 10.96], [4.06, 6.34, 5.43], [1.79, 7.87, 6.57], [2.68, 10.37, 3.37], [8.21, 9.91, 7.12], [9.74, 9.61, 9.11], [8.75, 5.92, 1.9], [0.82, 9.11, 1.96], [2.9, 3.87, 5.98], [8.96, 4.34, 6.33], [1.78, 7.07, 11.24], [1.5, 2.38, 7.98], [5.05, 11.25, 4.8], [5.47, 10.47, 10.95], [2.03, 0.59, 1.32], [7.08, 0.68, 8.52], [8.54, 6.03, 8.54], [9.45, 8.05, 3.34], [7.52, 0.11, 0.96], [7.48, 0.87, 5.98], [9.58, 2.91, 3.83], [1.53, 0.99, 5.7], [3.83, 8.89, 9.53], [7.38, 8.87, 0.78], [0.35, 10.86, 10.6], [0.31, 3.49, 5.5], [10.14, 1.16, 1.84], [1.76, 4.55, 9.6], [3.26, 9.58, 0.59], [5.69, 10.32, 7.06], [5.9, 3.37, 4.37], [4.81, 6.29, 2.8]], "Si": [[10.03, 5.4, 0.86], [9.96, 6.59, 2.95], [3.19, 1.76, 1.93], [7.0, 5.37, 8.83], [7.12, 11.15, 7.16], [0.45, 7.94, 7.56], [4.45, 11.16, 6.29], [9.81, 10.12, 7.5], [11.11, 9.44, 10.07], [0.89, 3.23, 9.23], [6.46, 10.23, 0.88], [3.87, 10.17, 10.55], [3.88, 7.03, 3.92]]}}, "density": {"method": "The volume that VASP's r²SCAN+rVV10 gave after the learned potential's quench.", "known_error": "It was 4% from the measured density (root mean square) in 45 oxide glasses and dense films.", "g_per_cm3": 4.27}, "thermal_conductivity": {"method": "Calculated by the harmonic theory of Allen and Feldman, in r²SCAN+rVV10 without spin, by our plane-wave PAW DFT code. That relaxed the cell's atoms again at its volume, to 0.003 eV/Å, and found its force constants by perturbation theory, at 500 eV and Γ. They were interpolated to 4×4×4 wavevectors, with the long-ranged forces of the Born charges. A mode's diffusivity sums its couplings to the others by the heat flux, and we gave that sum's delta function a Gaussian's standard deviation of 1.2 meV, which is four spacings of the lower half of the modes. The modes have Bose–Einstein statistics, and the structure is frozen at every temperature. Anharmonicity, the long free paths of sound waves, any electrons' heat and a film's interfaces are left out.", "known_error": "It usually reads low, and it failed its check on films. For about 55 bulk oxide glasses at room temperature, it gave a median 0.8 of the measured value, and 0.65 to 1.1 for eight in ten. About a quarter of those were measured as diffusivities, which we multiplied by our own heat capacities. For 19 oxide and nitride films the median was 0.8 too, but that range was 0.5 to 1.6, and it predicted the changes between one laboratory's films no better than assuming none. In–Zn and In–Ga–Zn oxides read 0.45 to 0.75, and no oxide of Hf or Zr could be checked. Other temperatures are nearly unchecked, and the cold values can be much lower still, as Si₃N₄'s was at 100 K.", "cautions": ["Some of these results are doubtful; see the notes after them."], "at_300_k_w_per_m_k": 0.69, "along_x_y_and_z_at_300_k_w_per_m_k": [0.691, 0.707, 0.67], "by_temperature_w_per_m_k": {"100 K": 0.353, "150 K": 0.483, "200 K": 0.575, "250 K": 0.641, "300 K": 0.69, "400 K": 0.753, "500 K": 0.79, "600 K": 0.814}, "notes_on_the_results": {"cautions": ["In this cell, some interpolated modes away from Γ are imaginary, and are left out."]}}, "dielectric_response": {"method": "Perturbation theory in r²SCAN+rVV10 by our DFT code, on a shifted 2×2×2 mesh, with the ions' part from the harmonic modes at Γ. One soft mode can dominate that part in a cell.", "known_error": "These weren't themselves checked against measurements. In 356 oxide cells both constants were a median 2% above those of a method in VASP, whose static constant erred by about 25% against measured oxides. That one was 1.6 to 1.8 times too high for five of nine films with much La or Zr, and only 0.4 to 0.6 of the four highest measured constants, those of Nb₂O₅, SrTa₂O₆, LaLuO₃ and a bismuth borate.", "electronic_dielectric_constant": 3.32, "static_dielectric_constant": 14.0, "mean_born_charges_e": {"Al": 2.66, "La": 3.95, "N": -2.33, "O": -2.07, "Si": 3.02}}, "run_times": ["r²SCAN+rVV10 relaxation, perturbation theory with a field and Allen–Feldman sums in our DFT code (102 atoms): 509 s on 16 vCPUs (AMD EPYC)."]}